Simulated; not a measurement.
{"formula": "Hg2Te2Cl", "space_group": "P-1", "property": "orbital make-up of the electronic states", "method": {"name": "r²SCAN+rVV10, with Löwdin's projections of the states", "program": "our DFT code", "known_error": "In our tests on 61 crystals, our DFT code and VASP agreed within 0.05 eV on a centre and 1 point on a share nine times in ten, but another choice of orbitals often changes a share by 10 to 60% of itself, and typically moves a centre by 0.1 eV, or by 0.3 for an early metal's d and 0.7 for a metal's p."}, "notes": ["Our DFT code projects the states on free atoms' orbitals, made orthogonal by Löwdin's method, and our own script averages over energy, so counts and shares are approximate.", "A shell's centre is the mean energy of the middle 80% of its filled states, over all its element's atoms, and its marks are the means around their 10% and 90% points. Its count includes its share of the bonds, so a formally empty shell has one too.", "Energies are from the valence-band top, and states are counted down to −17 eV. A shell may have gaps between its marks, so its centre is a mean and needn't be a level. Weight in a distant band can pull a mark far out, and the centre too.", "The shares of the highest filled and the lowest empty state are means over any states that are degenerate with them. Those within 0.3 eV can differ, since a flatter band nearby can outweigh that state.", "The rest of the states lies in shells that aren't named, such as most elements' outer s, or in no orbital, as between the atoms. Most metals' empty p shells aren't projected on, so their neighbours' counts and shares take in part of that weight.", "These states are calculated without spin–orbit coupling, which would split Hg 5d and Te 5p.", "The remaining notes are on the crystal's structure and ground state.", "Without spin–orbit coupling, a narrow gap in r²SCAN+rVV10 of a compound of Sb, Te, Hg or Tl can be too wide as well as too narrow."], "caution": "The crystal's structure or ground state is in some doubt; see the notes after the results.", "values": {"filled_shells": {"Hg 5d": {"electrons_per_atom": 9.9, "centre_eV": -6.81, "lower_mark_eV": -7.3, "upper_mark_eV": -6.2}, "Te 5s": {"electrons_per_atom": 1.9, "centre_eV": -11.16, "lower_mark_eV": -12.8, "upper_mark_eV": -6.4}, "Te 5p": {"electrons_per_atom": 4.4, "centre_eV": -2.56, "lower_mark_eV": -6.0, "upper_mark_eV": -0.8}, "Cl 3p": {"electrons_per_atom": 5.7, "centre_eV": -2.79, "lower_mark_eV": -5.1, "upper_mark_eV": -1.7}}, "shares_within_0.3_eV_of_the_valence_band_top_percent": {"Te 5p": 84, "Hg 5d": 7, "Cl 3p": 3, "Te 5s": 1, "the rest": 4}, "shares_within_0.3_eV_of_the_conduction_band_bottom_percent": {"Te 5p": 63, "Te 5s": 3, "Cl 3p": 3, "Hg 5d": 1, "the rest": 31}, "shares_of_the_highest_filled_state_percent": {"Te 5p": 83, "Hg 5d": 7, "Cl 3p": 3, "Te 5s": 1, "the rest": 6}, "shares_of_the_lowest_empty_state_percent": {"Te 5p": 57, "Te 5s": 7, "Hg 5d": 2, "Cl 3p": 1, "the rest": 33}}, "structure": {"cell": {"a": 6.766, "b": 6.708, "c": 8.391, "alpha": 96.34, "beta": 100.36, "gamma": 118.35}, "sites": [["Hg", "2i", 0.1662, 0.2852, 0.1459], ["Hg", "2i", 0.0969, 0.3148, 0.6765], ["Te", "2i", 0.1973, 0.8646, 0.1336], ["Te", "2i", 0.5137, 0.6539, 0.3981], ["Cl", "2i", 0.155, 0.7637, 0.6532]], "relaxed_in": "r²SCAN+rVV10", "starting_structure": "a calculated one from the Alexandria database"}, "ground_state": {"method": "r²SCAN+rVV10", "program": "our DFT code", "energy_above_hull_meV_per_atom": 62, "magnetic_order": "none"}, "notes_on_the_results": {"notes": ["The remaining notes are on the crystal's structure and ground state.", "The crystal's relaxation moved far from the starting structure.", "The crystal's strongest bonds, judged by their lengths, formed layers before its relaxation, and now form a three-dimensional network."]}, "run_times": {"this_property": ["Our DFT code, r²SCAN+rVV10 single point with density of states (10 atoms, 75 k-points, 700-point k-mesh for the density of states): 97 s on 16 vCPUs (Intel Xeon)."]}}